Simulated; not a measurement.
{"formula": "GeTe2", "space_group": "I-42d", "property": "Raman spectrum", "method": {"name": "harmonic modes at Γ, from force constants by displacements in r²SCAN+rVV10, and Born charges and Raman tensors by perturbation theory in r²SCAN, with Placzek's formula for a powder's areas at 532 nm and 300 K, off resonance", "program": "The DFT code, with our own scripts for the modes, their symmetries and their areas", "known_error": "In our tests on 40 insulators, half of 110 measured Raman lines were met within 1.4%, and nine in ten within 7%; the line of largest area was the one that is measured strongest in 8 of 10 crystals (whose spectra we took from memory), and no efficiency was set against a measured one."}, "notes": ["Strongest means of largest area. Widths aren't calculated, and a narrow line may stand taller.", "Only a few kinds of bond are examined in naming a mode's motion, so it may also stretch others.", "Polar modes are given at their transverse frequencies, with only the Raman area that is scattered within about 15 cm⁻¹ of those. Their longitudinal and oblique waves scatter at other frequencies, and are left out of the lines, the total and the shares.", "The values leave out spin–orbit coupling.", "The remaining notes are on the crystal's structure and ground state.", "With spin–orbit coupling a gap in r²SCAN+rVV10 is usually too narrow, so it needn't be nearer the real one than the gap without."], "caution": "Some of these results are doubtful; see the notes after them.", "structure": {"cell": {"a": 6.147, "c": 10.747}, "sites": [["Ge", "4a", 0, 0, 0], ["Te", "8d", 0.2611, 0.25, 0.125]], "relaxed_in": "r²SCAN+rVV10", "starting_structure": "a calculated one from the Alexandria database"}, "values": {"lines_allowed_by_symmetry": 9, "strongest_line_cm-1": 125, "strongest_line_percent_of_area": 77, "strongest_line_efficiency_1e-9_per_cm_per_sr": 77000, "total_efficiency_1e-9_per_cm_per_sr": 100000, "lines": [{"frequency_cm-1": 36, "symmetry": "E", "area_percent_of_strongest": null, "kinetic_energy_and_motion": "Te 93%"}, {"frequency_cm-1": 73, "symmetry": "E", "area_percent_of_strongest": 13, "kinetic_energy_and_motion": "Te 75%, Ge 25%"}, {"frequency_cm-1": 79, "symmetry": "B2", "area_percent_of_strongest": 2, "kinetic_energy_and_motion": "Te 81%, Ge 19%"}, {"frequency_cm-1": 109, "symmetry": "B1", "area_percent_of_strongest": 8, "kinetic_energy_and_motion": "Te 76%, Ge 24%"}, {"frequency_cm-1": 125, "symmetry": "A1", "area_percent_of_strongest": 100, "kinetic_energy_and_motion": "Te 100%"}, {"frequency_cm-1": 200, "symmetry": "B2", "area_percent_of_strongest": 2, "kinetic_energy_and_motion": "Ge 59%, Te 41%; stretches Ge–Te"}, {"frequency_cm-1": 216, "symmetry": "E", "area_percent_of_strongest": 2, "kinetic_energy_and_motion": "Ge 71%, Te 29%; stretches Ge–Te"}, {"frequency_cm-1": 217, "symmetry": "B1", "area_percent_of_strongest": "<1", "kinetic_energy_and_motion": "Ge 76%, Te 24%; stretches Ge–Te"}, {"frequency_cm-1": 238, "symmetry": "E", "area_percent_of_strongest": 2, "kinetic_energy_and_motion": "Ge 74%, Te 26%; stretches Ge–Te"}], "optical_modes_by_where_symmetry_allows_them": {"Raman": "A1 + 2B1", "Raman and infrared": "2B2 + 4E", "neither Raman nor infrared": "2A2"}, "mean_electronic_permittivity": 10.9}, "ground_state": {"method": "r²SCAN+rVV10", "program": "dft", "energy_above_hull_meV_per_atom": 25, "magnetic_order": "none"}, "notes_on_the_results": {"notes": ["Its lines under 50 cm⁻¹ aren't counted among the strongest, in the shares or in the efficiencies. They lie close to the laser's own line, and their areas go nearly as the inverse square of an unsure frequency. As calculated, and in percent of the strongest line above 50 cm⁻¹, the area is 55 at 36 cm⁻¹.", "In the vibration at 125 cm⁻¹, with the largest move of an atom taken as 0.1 Å, the first-order changes of length include +0.06 Å for Ge–Te (2.60 Å long).", "With a least direct gap of only 1.17 eV in r²SCAN+rVV10, the Raman strengths are rough, and in our test a gap of 1.2 eV gave ZnO the wrong strongest line. They grow fast as a gap narrows, so any error in the gap shows in them, and a laser of 2.33 eV that is near the real gap, or above it, gives other strengths, by resonance.", "A separate calculation of its harmonic spectrum, by frozen waves, found no imaginary mode at its own wavevectors.", "The remaining notes are on the crystal's structure and ground state.", "In r²SCAN+rVV10, a gap as narrow as this crystal's is often half the real one, or less."]}, "run_times": {"this_property": ["r²SCAN+rVV10 finite-difference Γ-point phonons with their ground state (6 atoms, 5×5×5 k-mesh): 19 s on 16 vCPUs (AMD EPYC).", "r²SCAN DFPT permittivity and Born charges with their ground state (6 atoms, 5×5×5 k-mesh, further k-points of its own for the field's response): 25 s on 16 vCPUs (AMD EPYC).", "r²SCAN DFPT Raman tensors and χ⁽²⁾ with their ground state (6 atoms, 4×4×4 k-mesh, 6×6×6 k-mesh for the density and further k-points of its own for the field's response): 3.6 min on 16 vCPUs (AMD EPYC).", "Together these used 70 vCPU-minutes."]}}